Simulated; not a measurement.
{"formula": "Y3Fe7Co2", "space_group": "R-3m", "property": "relaxed structure and formation energy", "method": {"name": "r²SCAN", "program": "dft", "known_error": "On magnetic metals in our tests, it missed measured formation enthalpies by 0.08 eV per atom and volumes by 2% on average. Its competing phases and elements may have used any of our builds. Put on one zero, their energies agreed within 0.13 meV per atom in nine of ten, but about one magnetic run in fifty ended in another state."}, "notes": ["A learned potential took the relaxation's first steps, and DFT finished it. No distortion of lower symmetry was looked for, except any that an order of spins or orbitals brings, so the crystal may be unstable against one.", "The hull is built from a list of measured and predicted phases of these elements, in the same method. Most of those were relaxed by a learned potential and then loosely by DFT, which in a few left the potential's cell as it was.", "In our tests the cohesive energies of 22 transition metals missed by 0.4 eV per atom on average, and a compound carries its elements' errors in proportion.", "The states at the Fermi level are averaged over about 0.1 eV.", "A label such as Y1 counts that element's sites, in the structure's order.", "The formation energy is relative to hcp Y (ferromagnetic in r²SCAN, unlike the real metal; the moments lower that metal by about 40 meV per Y atom), ferromagnetic bcc Fe and ferromagnetic fcc Co (lower in r²SCAN than its usual form).", "Our list of phases has no other structure of this formula, so none was compared.", "r²SCAN puts the magnetic metals Cr, Fe and Co too low in energy beside many of their compounds, so one that has been made can seem unstable, most of all where that element is among its competing phases. In our tests, the formation energies of CoSb, Co₂P, Zr₂Co, HfCo₂, FeGe, FeSi and Cr₃Si lay about 0.1 to 0.2 eV per atom above measured ones, but those of Pt's alloys with Cr or Fe (CrPt₃, FePt, FePt₃ and Fe₃Pt) lay about as far below.", "r²SCAN can give a metal moments that are too large, or that the real one lacks, and can choose the wrong order."], "structure": {"cell": {"a": 5.171, "c": 24.262}, "sites": [["Y", "3a", 0, 0, 0], ["Y", "6c", 0, 0, 0.1423], ["Fe", "3b", 0, 0, 0.5], ["Fe", "18h", 0.1658, 0.8342, 0.4132], ["Co", "6c", 0, 0, 0.3326]], "relaxed_in": "r²SCAN", "before_relaxation": {"source": "a calculated one from the Alexandria database", "space_group": "R-3m", "cell": {"a": 5.103, "c": 24.425}, "sites": [["Y", "3a", 0, 0, 0], ["Y", "6c", 0, 0, 0.142], ["Fe", "3b", 0, 0, 0.5], ["Fe", "18h", 0.1659, 0.8341, 0.4144], ["Co", "6c", 0, 0, 0.3323]]}}, "values": {"formation_energy_eV_per_atom": -0.035, "energy_above_hull_meV_per_atom": 54, "cohesive_energy_eV_per_atom": 4.57, "band_gap_eV": 0.0, "states_at_fermi_level_per_eV_per_atom": 0.55, "unenhanced_sommerfeld_coefficient_mJ_per_K2_per_mol_of_atoms": 1.29, "density_g_per_cm3": 6.88, "volume_Å3_per_atom": 15.61, "magnetic_order": "ferrimagnetic", "kind_of_order_is_decided_in_this_method": true, "net_moment_μB_per_formula_unit": 18.27, "dimensions_of_bonding": 3, "is_polar": false, "nearest_neighbours_Å": {"Fe–Co": 2.44, "Fe–Fe": 2.57, "Y–Co": 2.99, "Y–Fe": 3.0}, "neighbours": {"Y1": "6 Co at 2.99 Å, 12 Fe at 3.23 Å and 2 Y at 3.45 Å", "Y2": "12 Fe (6 at 3.00, 3 at 3.04 and 3 at 3.09 Å) and 4 Y (3 at 3.21 and 1 at 3.45 Å)", "Fe1": "6 Fe at 2.58 Å and 6 Y at 3.04 Å [icosahedron]", "Fe2": "2 Co at 2.44 and 2.46 Å, 5 Fe (2 at 2.57, 1 at 2.58 and 2 at 2.60 Å) and 5 Y (2 at 3.00, 1 at 3.09 and 2 at 3.23 Å) [icosahedron]", "Co": "6 Fe (3 at 2.44 and 3 at 2.46 Å), 3 Y at 2.99 Å and 3 Co at 2.99 Å"}, "lowest_mixture_of_other_formulas": [{"formula": "Fe4Co", "space_group": "I4/mmm", "share_of_atoms": 0.556, "formation_energy_eV_per_atom": -0.109, "structure_is_from": "Alexandria"}, {"formula": "Y", "share_of_atoms": 0.25}, {"formula": "Fe5Co2", "space_group": "R-3m", "share_of_atoms": 0.194, "formation_energy_eV_per_atom": -0.146, "structure_is_from": "Alexandria"}], "energy_above_that_mixture_meV_per_atom": 54}, "notes_on_the_results": {"notes": ["The relaxed crystal is itself among the listed phases, one from Alexandria."]}, "run_times": {"relaxation_and_ground_state": ["The learned potential PET-OMat, first guess at the structure, which DFT may not use (12 atoms): 14 s on 4 vCPUs (AMD EPYC).", "r²SCAN single point, 2 runs (12 atoms, spin-polarised): 25 s (64 k-points) and 49 s (256 k-points, light settings) on 4 vCPUs (AMD EPYC).", "r²SCAN relaxation, 3 runs (spin-polarised): from 16 s (12 atoms, 256 k-points, 7 steps) to 50 s (12 atoms, 196 k-points, 9 steps) on 16 vCPUs (AMD EPYC), summing to 1.9 min.", "r²SCAN single point, 7 runs (12 atoms, 256 k-points, light settings): from 12 s to 51 s (spin-polarised) on 4 vCPUs (AMD EPYC), summing to 3.7 min.", "r²SCAN single point, 9 runs (spin-polarised): from 16 s (24 atoms, 128 k-points, light settings) to 74 s (12 atoms, 256 k-points, light settings) on 16 vCPUs (AMD EPYC), summing to 4.9 min.", "r²SCAN single point with band energies (12 atoms, 500 k-points, bands at 150 k-points, spin-polarised): 29 s on 16 vCPUs (AMD EPYC).", "Together these used 2.3 vCPU-hours."]}}